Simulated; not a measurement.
{"formula": "YNiGa6", "space_group": "P4/mmm", "property": "electric field gradients and quadrupole couplings", "method": {"name": "r²SCAN", "program": "our DFT code", "known_error": "In our tests on 74 crystals, 83 quadrupole couplings of various elements lay typically 10% from the measured ones, and within 25% four times in five, though small ones can be far off."}, "notes": ["The gradients are for atoms at rest. Vzz is the tensor's principal value of largest size. A coupling is the size of eQVzz/h, for the isotope's tabulated quadrupole moment Q (Stone, IAEA, INDC(NDS)-0833, 2021). A site's number counts its element's sites in the structure's order.", "The gradient at Ni is less sure than the known error says. In our repeats of gradients over 0.3 × 10²¹ V/m² that passed our other checks, our DFT code's and VASP's sizes differed by over a quarter at 17 of 48 sites of Ni and 12 of 44 of Ir, against 4% of all others."], "caution": "Some of these results are doubtful; see the notes after them.", "values": {"sites": {"Y": {"Vzz_1e21_V_per_m2": 4.5, "asymmetry": 0.0}, "Ni": {"Vzz_1e21_V_per_m2": 0.34, "asymmetry": 0.0, "isotope": "61Ni", "quadrupole_coupling_size_MHz": 1.34, "highest_NQR_line_MHz": 0.668}, "Ga1": {"Vzz_1e21_V_per_m2": -1.51, "asymmetry": 0.0, "Vzz_axis": "along c (towards a neighbouring Ga)", "isotope": "69Ga", "quadrupole_coupling_size_MHz": 6.26, "highest_NQR_line_MHz": 3.13}, "Ga2": {"Vzz_1e21_V_per_m2": 6.49, "asymmetry": 0.23, "Vzz_axis": "at right angles to c", "isotope": "69Ga", "quadrupole_coupling_size_MHz": 26.8, "highest_NQR_line_MHz": 13.5}}}, "structure": {"cell": {"a": 4.159, "c": 7.967}, "sites": [["Y", "1a", 0, 0, 0], ["Ni", "1b", 0, 0, 0.5], ["Ga", "2h", 0.5, 0.5, 0.1486], ["Ga", "4i", 0, 0.5, 0.3362]], "relaxed_in": "r²SCAN", "starting_structure": "a calculated one from the Alexandria database"}, "ground_state": {"method": "r²SCAN", "program": "our DFT code", "energy_above_hull_meV_per_atom": 20, "magnetic_order": "none"}, "notes_on_the_results": {"notes": ["By Löwdin's projections, Ga1's p orbital along the axis of Vzz holds 0.79 electrons, and the two across it 0.80 each on average; Ga2's p orbital along the axis of Vzz holds 0.59 electrons, and the two across it 0.77 each on average. These counts move charge from anions to cations, so they compare only between sites with like neighbours, and to about 0.03 electron. In our tests an imbalance of under 0.2 electron followed the gradient poorly.", "At Y and Ni, a coarser mesh of k-points may change the gradient by up to a quarter, or by 0.04 × 10²¹ V/m² where it is small."]}, "run_times": {"this_property": ["Our DFT code, r²SCAN single point with electric field gradients (8 atoms, 2,744 k-points): 15 s on 16 vCPUs (AMD EPYC).", "Our DFT code, r²SCAN single point with electric field gradients (8 atoms, 1,352 k-points): 24 s on 4 vCPUs (AMD EPYC).", "Our DFT code, r²SCAN single point (8 atoms, 648 k-points): 23 s on 4 vCPUs (AMD EPYC).", "Together these used 7.1 vCPU-minutes."]}}